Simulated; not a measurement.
{"formula": "Cs2KCu2F7", "space_group": "I4/mmm", "property": "magnetic ground state among collinear orders", "method": {"name": "r²SCAN", "program": "dft", "known_error": "On oxides and halides that come out as metals without a U in our tests, it told rightly whether a magnet has a net moment or is an antiferromagnet in 25 of 44, and gave moments to 32 of 38 that have no magnetic order. Its competing phases and elements may have used any of our builds. Put on one zero, their energies agreed within 0.13 meV per atom in nine of ten, but about one magnetic run in fifty ended in another state."}, "notes": ["The moments are spins alone, and a site's is that within a sphere whose radius is about 0.4 of its atom's shortest bond.", "A label such as F2 counts that element's sites, in the structure's order.", "Without a U, r²SCAN can turn an insulating oxide or halide with moments into a metal.", "r²SCAN can give a metal moments that are too large, or that the real one lacks, and can choose the wrong order."], "caution": "Some of these results are doubtful; see the notes after them.", "values": {"magnetic_order": "antiferromagnetic", "kind_of_order_is_decided_in_this_method": true, "net_moment_μB_per_formula_unit": 0.0, "site_moments_μB": {"Cu": [0.75, -0.75], "F2": [0.06, -0.06], "F3": [0.05, -0.05]}, "list_of_orders": [{"order": "spins opposed in all of the Cu–Cu pairs at 3.85 Å, none at 4.19 Å and none at 7.81 Å", "energy_meV_per_magnetic_atom": -23}, {"order": "the ground state's order (spins opposed in all of the Cu–Cu pairs at 3.85 Å, none at 4.19 Å and all at 7.81 Å)", "energy_meV_per_magnetic_atom": -23}, {"order": "spins opposed in all of the Cu–Cu pairs at 3.85 Å, half at 4.19 Å and half at 7.81 Å", "energy_meV_per_magnetic_atom": -5.8}, {"order": "parallel spins", "energy_meV_per_magnetic_atom": 0}, {"order": "spins opposed in all of the Cu–Cu pairs at 3.85 Å, all at 4.19 Å and half at 7.81 Å", "energy_meV_per_magnetic_atom": 4.7}]}, "structure": {"cell": {"a": 4.22, "c": 21.956}, "sites": [["Cs", "4e", 0, 0, 0.1812], ["K", "2a", 0, 0, 0], ["Cu", "4e", 0, 0, 0.4132], ["F", "2b", 0, 0, 0.5], ["F", "4e", 0, 0, 0.3264], ["F", "8g", 0, 0.5, 0.085]], "relaxed_in": "r²SCAN", "starting_structure": "a calculated one from the Alexandria database"}, "ground_state": {"method": "r²SCAN", "program": "dft", "energy_above_hull_meV_per_atom": 37}, "notes_on_the_results": {"notes": ["By their coarse meshes of k-points, the list's energies can be several meV off.", "Spins are opposed in all of the Cu–Cu pairs at 3.81 Å and in none at 4.22 Å. The spins form alternating (001) layers, 3.8 to 7.2 Å apart. The pairs that F bridges at over 140° are Cu–F–Cu at 3.81 Å (180°), all opposed; and Cu–F–Cu at 4.22 Å (178°), all parallel.", "This is the lowest state found from nine collinear starts. The list's distances and energies, per Cu, are from rougher runs with fewer k-points, on the structure relaxed from parallel spins. With the two compared states relaxed and with the full k-points, this state lies 24 meV per Cu below parallel spins. The list leaves out further states, from 0.0 up.", "The Cu ions lie on a symmetry axis and, by a rough count from the net moment, may have their d level partly filled, and no run started from a Jahn–Teller distortion that alternates from ion to ion. So r²SCAN could have missed a gap that needs such a distortion, or an order of the orbitals or charges."]}}